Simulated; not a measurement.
{"formula": "Hf3PdAl3Si2", "space_group": "P-62m", "property": "relaxed structure and formation energy", "method": {"name": "r²SCAN", "program": "dft", "known_error": "On alloys and other crystals with few anions or none in our tests, it missed measured formation enthalpies by 0.05 eV per atom and volumes by 1.5% on average. Its competing phases and elements may have used any of our builds. Put on one zero, their energies agreed within 0.13 meV per atom in nine of ten, but about one magnetic run in fifty ended in another state."}, "notes": ["A learned potential took the relaxation's first steps, and DFT finished it. No distortion of lower symmetry was looked for, except any that an order of spins or orbitals brings, so the crystal may be unstable against one.", "The values with spin–orbit coupling rest on a further run, with no atom moved. All the others leave it out.", "The hull is built from a list of measured and predicted phases of these elements, in the same method. Most of those were relaxed by a learned potential and then loosely by DFT, which in a few left the potential's cell as it was.", "In our tests the cohesive energies of 22 transition metals missed by 0.4 eV per atom on average, and a compound carries its elements' errors in proportion.", "The states at the Fermi level are averaged over about 0.1 eV.", "Our list of phases has no other structure of this formula, so none was compared."], "structure": {"cell": {"a": 6.636, "c": 3.893}, "sites": [["Hf", "3f", 0.4247, 0, 0], ["Pd", "1a", 0, 0, 0], ["Al", "3g", 0.7541, 0, 0.5], ["Si", "2d", "1/3", "2/3", 0.5]], "relaxed_in": "r²SCAN", "before_relaxation": {"source": "a calculated one from the Alexandria database", "space_group": "P-62m", "cell": {"a": 6.667, "c": 3.916}, "sites": [["Hf", "3f", 0.4253, 0, 0], ["Pd", "1a", 0, 0, 0], ["Al", "3g", 0.7535, 0, 0.5], ["Si", "2d", "1/3", "2/3", 0.5]]}}, "values": {"formation_energy_eV_per_atom": -0.669, "energy_above_hull_meV_per_atom": 93, "cohesive_energy_eV_per_atom": 5.48, "band_gap_eV": 0.0, "states_at_fermi_level_per_eV_per_atom": 0.61, "unenhanced_sommerfeld_coefficient_mJ_per_K2_per_mol_of_atoms": 1.43, "density_g_per_cm3": 8.71, "volume_Å3_per_atom": 16.5, "magnetic_order": "none", "formation_energy_with_spin_orbit_eV_per_atom": -0.672, "band_gap_with_spin_orbit_eV": 0.0, "states_at_fermi_level_with_spin_orbit_per_eV_per_atom": 0.54, "dimensions_of_bonding": 3, "is_polar": false, "nearest_neighbours_Å": {"Pd–Al": 2.54, "Al–Si": 2.55, "Hf–Si": 2.78}, "neighbours": {"Hf": "4 Si at 2.78 Å, 1 Pd at 2.82 Å, 6 Al (2 at 2.93 and 4 at 3.13 Å) and 4 Hf at 3.43 Å", "Pd": "6 Al at 2.54 Å and 3 Hf at 2.82 Å", "Al": "2 Pd at 2.54 Å, 2 Si at 2.55 Å, 2 Al at 2.83 Å and 6 Hf (2 at 2.93 and 4 at 3.13 Å)", "Si": "3 Al at 2.55 Å and 6 Hf at 2.78 Å"}, "shortest_distances_of_other_pairs_Å": {"Si–Si": 3.83, "Pd–Pd": 3.89}, "lowest_mixture_of_other_formulas": [{"formula": "HfSi", "space_group": "Pnma", "share_of_atoms": 0.444, "formation_energy_eV_per_atom": -0.857, "structure_is_from": "the Materials Project"}, {"formula": "Hf6Pd7Al16", "space_group": "Fm-3m", "share_of_atoms": 0.248, "formation_energy_eV_per_atom": -0.75, "structure_is_from": "the Materials Project"}, {"formula": "HfAl2", "space_group": "P6_3/mmc", "share_of_atoms": 0.179, "formation_energy_eV_per_atom": -0.512, "structure_is_from": "the Materials Project"}, {"formula": "Pd2Al3", "space_group": "P-3m1", "share_of_atoms": 0.128, "formation_energy_eV_per_atom": -0.804, "structure_is_from": "the Materials Project"}], "energy_above_that_mixture_meV_per_atom": 93}, "notes_on_the_results": {"notes": ["The formation energy is relative to hcp Hf, fcc Pd (ferromagnetic in r²SCAN, unlike the real metal; the moments lower that metal by about 10 meV per Pd atom), fcc Al and diamond Si.", "No lower state came from starting with parallel or opposed spins. The first, coarse run had moments, which died in the relaxation."]}, "run_times": {"relaxation_and_ground_state": ["The learned potential PET-MAD, first guess at the structure, which DFT may not use (9 atoms): 16 s on 4 vCPUs (AMD EPYC).", "r²SCAN single point, 11 runs: from 13 s (9 atoms, 243 k-points, light settings) to 50 s (18 atoms, 135 k-points, spin-polarised, light settings) on 4 vCPUs (Intel Xeon), summing to 4.8 min.", "r²SCAN single point, 3 runs (18 atoms, spin-polarised, light settings): from 14 s (180 k-points) to 29 s (162 k-points) on 16 vCPUs, summing to 68 s.", "r²SCAN relaxation, 2 runs (9 atoms, 360 k-points, spin-polarised, 6 steps): 33 to 34 s each on 16 vCPUs (Intel Xeon).", "r²SCAN single point with band energies (9 atoms, 360 k-points, bands at 144 k-points): 44 s on 4 vCPUs (Intel Xeon).", "r²SCAN single point with density of states (9 atoms, 200 k-points, 1,600-point k-mesh for the density of states): 28 s on 4 vCPUs (Intel Xeon).", "r²SCAN+SOC single point with density of states (9 atoms, 200 k-points, 1,600-point k-mesh for the density of states): 38 s on 16 vCPUs (Intel Xeon).", "Together these used 71 vCPU-minutes."]}}